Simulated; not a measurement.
{"formula": "Li2Tl3NpS6", "space_group": "C2/m", "property": "effective masses", "method": {"name": "r²SCAN without spin–orbit coupling or phonons, as the bare bands' conductivity masses, averaged over each edge's carriers at 300 K", "program": "The DFT code and BoltzTraP2 26.3.1", "known_error": "We have no test on magnets or on bands as narrow as its electrons', whose masses depend strongly on the functional, and whose real carriers often hop as small polarons."}, "notes": ["A carrier's mass is the harmonic mean over directions.", "The distance to the next band is the least at one k-point, among the states within 0.1 eV of the edge.", "A density-of-states mass is that of one band with both spins which would hold as many carriers.", "The moments are held in their order, which a real crystal may have lost at 300 K. Another order, even of nearly the same energy, can halve or double a heavy mass.", "Values are capped at 50 mₑ. A heavier mass is only rough, and the interpolation's noise can make it far too light.", "In reality an actinide's 5f bands are much changed by spin–orbit coupling and by correlation, which are left out, so the figures for any edge that is made of them are only a rough guide.", "Coordinates of k are in the reciprocal axes of the conventional cell.", "The remaining notes are on the crystal's structure and ground state.", "The ground state leaves out spin–orbit coupling, which may narrow or close its gap.", "r²SCAN can choose the wrong magnetic order, or give one to a crystal that really has none."], "caution": "Some of these results are doubtful; see the notes after them.", "values": {"electron_mass_mₑ": 36, "electron_masses_by_direction_mₑ": {"along [101]": 22, "along b": 44, "at 7° from [10−1]": "over 50"}, "electron_density_of_states_mass_mₑ": 13, "effective_density_of_conduction_states_at_300_K_per_cm3": 1.2e+21, "conduction_bottom_at": "near k = (0.53, 0, −0.35)", "distance_to_the_next_conduction_band_of_its_spin_eV": 0.21, "distance_to_the_conduction_bottom_of_the_other_spin_eV": 0.08, "hole_mass_mₑ": 1.0, "hole_masses_by_direction_mₑ": {"at 4° from [101]": 0.58, "along b": 1.3, "at 11° from [10−1]": 2.4}, "hole_density_of_states_mass_mₑ": 1.3, "effective_density_of_valence_states_at_300_K_per_cm3": 3.8e+19, "valence_top_at": "zone-boundary point k = (0, 1, 0.5)", "distance_to_the_next_valence_band_of_its_spin_eV": 0.16, "distance_to_the_valence_top_of_the_other_spin_eV": 0.01}, "structure": {"cell": {"a": 6.693, "b": 11.623, "c": 7.542, "beta": 106.34}, "sites": [["Li", "4g", 0, 0.1668, 0], ["Tl", "2c", 0, 0, 0.5], ["Tl", "4h", 0, 0.3294, 0.5], ["Np", "2b", 0, 0.5, 0], ["S", "4i", 0.2635, 0, 0.2084], ["S", "8j", 0.2202, 0.347, 0.1915]], "relaxed_in": "r²SCAN", "starting_structure": "a calculated one from the Alexandria database"}, "ground_state": {"method": "r²SCAN", "program": "dft", "energy_above_hull_meV_per_atom": 155, "magnetic_order": "ferrimagnetic", "kind_of_order_is_decided_in_this_method": false}, "notes_on_the_results": {"notes": ["Electrons, whose edge lies at a point near k = (0.53, 0, −0.35): 22.3 mₑ along [101], 44.0 along b and 66 at 7° from [10−1], with a harmonic mean of 36.3. Their density-of-states mass, that of one band with both spins which would hold as many carriers as all their valleys do, is 13.3 mₑ. At the edge's own wavevector, the next band of its spin lies 0.32 eV higher. Among the states within 0.1 eV of the edge, that vertical distance falls to about 0.21 eV. The other spin's edge lies about 0.08 eV higher.", "HSE06 puts the conduction bottom at zone-boundary point k = (0.5, 0.5, −0.5), so the electrons' masses may differ from these.", "The gap of these bands, 0.53 eV, is well under HSE06's, 1.63, so their edges may be other states than the real ones, or have other shapes.", "The remaining notes are on the crystal's structure and ground state.", "The magnetic order is undecided, since the lowest states are too close to rank with confidence.", "The gap depends on the order: in r²SCAN and on the same k-points, another state, with no moments, has a gap that is 0.06 eV wider.", "Where a spin is spread over several atoms, as here, the gap in r²SCAN was typically about half of HSE06's in our tests."]}, "run_times": {"this_property": ["r²SCAN single point with band energies, 8 runs (12 atoms, 180 k-points, spin-polarised): from 60 s (bands at 55 k-points) to 5.0 min (bands at 261 k-points) on 16 vCPUs (Intel Xeon), summing to 27 min.", "BoltzTraP2, band interpolation and Boltzmann transport (12 atoms, 16 bands, 562 irreducible k-points): 9 s on 4 vCPUs (Intel Xeon).", "Together these used 7.1 vCPU-hours."]}}